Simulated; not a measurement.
{"formula": "MgGeO3", "space_group": "Pbca", "property": "point defect", "of": {"defect": "F on O's site", "site": ["O", "8c", 0.0335, 0.6871, 0.4853]}, "method": {"name": "HSE06 supercell at one k-point, with the atoms held where r²SCAN left them after a search in PBEsol, and corrected for its size", "program": "VASP 6.6.1, with our DFT code for the band gap and the permittivities, and pydefect 0.10.1 for the correction", "known_error": "Twenty donors' levels were 0.13 eV from measured ones on average, but the eight deeper than 0.1 eV were 0.3 off and the worst 1.2."}, "notes": ["Only the nearest neighbours are listed, so longer bonds may be left out.", "The remaining notes are on the crystal's structure and ground state.", "A real form can lie above another if it is made at high pressure or temperature. DFT can also misrank two forms, as r²SCAN puts rutile above anatase, and hcp Co above bcc.", "The gap in r²SCAN is typically 20 to 30% too narrow, by our tests."], "caution": "Some of these results are doubtful; see the notes after them.", "structure": {"cell": {"a": 5.344, "b": 18.852, "c": 8.947}, "sites": [["Mg", "8c", 0.1506, 0.1233, 0.1569], ["Mg", "8c", 0.1583, 0.1222, 0.5115], ["Ge", "8c", 0.0406, 0.7293, 0.6547], ["Ge", "8c", 0.1939, 0.0278, 0.8398], ["O", "8c", 0.0195, 0.6791, 0.1596], ["O", "8c", 0.0335, 0.6871, 0.4853], ["O", "8c", 0.1283, 0.5557, 0.678], ["O", "8c", 0.1616, 0.1931, 0.7085], ["O", "8c", 0.1696, 0.5696, 0.988], ["O", "8c", 0.184, 0.5647, 0.3379]], "relaxed_in": "r²SCAN", "starting_structure": "a calculated one from the Materials Project"}, "values": {"host_band_gap_eV": 4.99, "stable_charges": [1, -1], "transition_levels": [{"charges": "+1/-1", "above_valence_band_eV": 4.27, "below_conduction_band_eV": 0.73}]}, "ground_state": {"method": "r²SCAN", "program": "our DFT code", "energy_above_hull_meV_per_atom": 6, "magnetic_order": "none"}, "notes_on_the_results": {"notes": ["Charges from +1 to −1 were calculated, in a supercell of 160 atoms whose images lie 10.4 Å apart. There, at one mean-value k-point, away from Γ, VASP relaxed 13 defect structures with PBEsol, and then, with r²SCAN, the best at each charge that the defect held. A relaxation stops, often at its first step in the second functional, once it is predicted to gain under 4 meV more in the first or 8 meV in the second, and that gain is counted. One that runs out of steps may have up to 50 meV left. The size correction (after Kumagai and Oba) uses a static permittivity of 7.6 to 8.0 by axis. Of three sites it is on the one that is lowest at a charge of +1, by 0.37 and 0.50 eV in PBEsol. Its other charges were started only there, and on another site its levels may differ. Of the six sites that O has, only three were calculated.", "VASP then ran HSE06 on three of the defect's structures and on the perfect cell, with the atoms held. Those are the states that were stable in r²SCAN or might become so, and the hybrid hasn't tested any other charge. The valence-band top is the perfect cell's highest level, moved by r²SCAN's step from its k-point to the true top, and the gap of 5.0 eV is HSE06's by our DFT code.", "As the Fermi level rises through the gap, the defect's charge goes from +1 to −1. (+1/−1) lies 4.27 eV above the valence-band top and 0.73 eV below the conduction-band bottom. It takes more than one electron at once (negative U), and there the charge 0 lies 0.12 eV higher.", "Counting from the valence-band top, the study from r²SCAN's energies, in the same gap, has (+1/0) at 3.69 eV; (0/−1) unsettled at 4.71 eV. That study's energy at a charge of 0 isn't plain r²SCAN's, whose self-interaction tends to spread a carrier. The trapped electron's energy is taken from its orbital, as calculated in the same structure without that carrier. Not all of that study's levels are settled.", "At a charge of +1, it has 1 Ge at 1.85 Å and 2 Mg at 2.20 Å, where O had 1 Ge at 1.71 Å and 2 Mg at 2.01 to 2.06 Å. At a charge of −1, it has 2 Mg at 1.99 Å and 1 Ge at 2.31 Å, where O had 1 Ge at 1.71 Å and 2 Mg at 2.01 to 2.06 Å, and lies 0.7 Å off the site.", "With self-interaction taken out, the study in r²SCAN traps an electron 1.31 eV from the conduction-band bottom, at a charge of 0. Methods can differ by half an eV or more on such a carrier, even on one structure.", "HSE06 often makes so wide a gap too narrow, by a few tenths of an eV or, in the widest, by over 2 eV, so levels may lie further from one edge or both than is given, and one just inside the true gap may be missed.", "The remaining notes are on the crystal's structure and ground state.", "The crystal lies 6 meV per atom above another structure of this formula, a measured one (COD 9000963) in space group C2/c."]}, "run_times": {"this_property": ["Our DFT code, r²SCAN single point (80 atoms, 12 k-points): 13 s on 16 vCPUs (AMD EPYC).", "Our DFT code, HSE06 single point (80 atoms, 8 k-points): 3.9 min on 32 vCPUs (AMD EPYC).", "Our DFT code, r²SCAN single point with band energies (80 atoms, 24 k-points, bands at 4 k-points): 32 s on 16 vCPUs (AMD EPYC).", "Our DFT code, r²SCAN DFPT Γ-point phonons, permittivity and Born charges with their ground state (80 atoms, 12 k-points, further k-points of its own for the field's response): 18 min on 16 vCPUs (Intel Xeon).", "pydefect, finite-size charge corrections, 17 runs: 2 to 4 s each on 4 vCPUs, summing to 49 s.", "Its runs, timed or not, include those on the perfect crystal, and the semilocal search for the defect's structures."]}}